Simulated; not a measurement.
{"formula": "Ba2CaS3", "space_group": "Immm", "property": "relaxed structure and formation energy", "method": {"name": "r²SCAN+rVV10", "program": "dft"}, "notes": ["A learned potential took the relaxation's first steps, and DFT finished it. No distortion of lower symmetry was looked for, except any that an order of spins or orbitals brings, so the crystal may be unstable against one.", "The hull is built from a list of measured and predicted phases of these elements, in the same method. Most of those were relaxed by a learned potential and then loosely by DFT, which in a few left the potential's cell as it was.", "A label such as S1 counts that element's sites, in the structure's order.", "The formation energy is relative to bcc Ba, fcc Ca and orthorhombic S₈.", "Our list of phases has no other structure of this formula, so none was compared.", "The gap in r²SCAN+rVV10 is typically 20 to 30% too narrow, by our tests."], "values": {"formation_energy_eV_per_atom": -2.399, "energy_above_hull_meV_per_atom": 62, "cohesive_energy_eV_per_atom": 5.05, "band_gap_eV": 2.5, "gap_is_direct": false, "least_direct_gap_eV": 2.58, "density_g_per_cm3": 3.87, "volume_Å3_per_atom": 29.38, "magnetic_order": "none", "dimensions_of_bonding": 3, "is_polar": false, "nearest_neighbours_Å": {"Ca–S": 2.92, "Ba–S": 3.09}, "neighbours": {"Ba": "6 S (2 at 3.09, 2 at 3.12 and 2 at 3.22 Å) [BaS₆ octahedron, angles 84 to 93°]", "Ca": "6 S (4 at 2.92 and 2 at 3.11 Å) [CaS₆ octahedron, angles 85 to 95°]", "S1": "4 Ba at 3.09 Å and 2 Ca at 3.11 Å", "S2": "2 Ca at 2.92 Å and 4 Ba (2 at 3.12 and 2 at 3.22 Å)"}, "lowest_mixture_of_other_formulas": [{"formula": "BaS", "space_group": "Fm-3m", "share_of_atoms": 0.667, "formation_energy_eV_per_atom": -2.448, "structure_is_from": "the Materials Project"}, {"formula": "CaS", "space_group": "Fm-3m", "share_of_atoms": 0.333, "formation_energy_eV_per_atom": -2.485, "structure_is_from": "the Materials Project"}], "energy_above_that_mixture_meV_per_atom": 62}, "structure": {"cell": {"a": 4.321, "b": 6.219, "c": 13.119}, "sites": [["Ba", "4i", 0, 0, 0.3318], ["Ca", "2a", 0, 0, 0], ["S", "2d", 0.5, 0, 0.5], ["S", "4j", 0.5, 0, 0.1497]], "relaxed_in": "r²SCAN+rVV10", "before_relaxation": {"source": "a calculated one from the Alexandria database", "space_group": "Immm", "cell": {"a": 4.368, "b": 6.283, "c": 13.231}, "sites": [["Ba", "4i", 0, 0, 0.3324], ["Ca", "2a", 0, 0, 0], ["S", "2d", 0.5, 0, 0.5], ["S", "4j", 0.5, 0, 0.1496]]}}, "notes_on_the_results": {"notes": ["Through its 6 S, Ba shares edges with 7 Ba and 5 Ca, and corners with 4 Ba (Ba–S–Ba 171 to 180°) and 2 Ca. Through its 6 S, Ca shares edges with 10 Ba and 2 Ca, and corners with 4 Ba and 2 Ca (Ca–S–Ca 180°).", "No moments survive from a start with parallel spins.", "The band gap is indirect, from Γ to the zone-boundary point k = (0, 0, 1). The least direct gap lies at the zone-boundary point k = (0, 0, 1). Here k is in the reciprocal axes of the conventional cell."], "on_the_method": {"known_error": "On compounds with a large volume per atom in our tests, it missed measured formation enthalpies by 0.06 eV per atom and volumes by 1.7% on average. Its competing phases and elements may have used any of our builds. Put on one zero, their energies agreed within 0.13 meV per atom in nine of ten, but about one magnetic run in fifty ended in another state."}}, "run_times": {"relaxation_and_ground_state": ["The learned potential PET-MAD, first guess at the structure, which DFT may not use (6 atoms): 10 s on 4 vCPUs (AMD EPYC).", "r²SCAN+rVV10 single point, 2 runs (6 atoms): 12 s (48 k-points, spin-polarised) and 12 s (240 k-points) on 4 vCPUs (Intel Xeon).", "r²SCAN+rVV10 relaxation (6 atoms, 48 k-points, 5 steps): 13 s on 4 vCPUs (Intel Xeon).", "r²SCAN+rVV10 single point with band energies, 2 runs (6 atoms, 48 k-points): 10 s (bands at 25 k-points) and 18 s (bands at 78 k-points) on 4 vCPUs (Intel Xeon).", "Together these used 5.0 vCPU-minutes."]}}